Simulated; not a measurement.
{"formula": "Rh6SnSb", "space_group": "Fm-3m", "property": "electron–phonon coupling and superconductivity", "method": {"name": "Harmonic phonons and their coupling to the electrons by linear response in PBEsol, with spin–orbit coupling, and then the isotropic Eliashberg equations, with an assumed μ* of 0.13, the conventional value (arXiv:cond-mat/9604124), which we take at the phonons' root mean square energy", "program": "dft", "known_error": "In our tests on 11 heavy superconductors it gave 0.4 to 3.4 times the measured transition temperatures, and typically 0.8 times."}, "notes": ["The mesh of phonons stands for a supercell 11 Å wide. The electrons' smearing of 0.4 eV, with which the phonons were calculated, can hide a weak charge-density wave. For the sums over the Fermi surface, the phonons and their coupling were interpolated onto a much denser mesh.", "Our own script gets the gap at 0 K, which is Δ and not 2Δ, from the isotropic transition by Mitrović's fit, the coherence length from that gap, and the penetration depth from λ and the plasma energy, as means over directions for a crystal without defects.", "It's in PBEsol since we don't run r²SCAN's linear response with spin–orbit coupling."], "caution": "Some of these results are doubtful; see the notes after them.", "values": {"electron_phonon_coupling_lambda": 0.41, "lambda_by_the_element_that_moves": {"Rh": 0.32, "Sn": 0.05, "Sb": 0.05}, "three_lowest_branches_share_of_lambda_percent": 16, "most_strongly_coupled_share_of_the_zone_that_gives_half_of_lambda_percent": 47, "superconducting_temperature_K": 0.38, "superconducting_temperature_at_other_mu_star_K": {"0.10": 0.86, "0.16": 0.13}, "superconducting_temperature_anisotropic_K": 0.54, "superconducting_temperature_by_mcmillans_formula_K": 0.44, "superconducting_temperature_by_allen_and_dynes_formula_K": 0.44, "superconducting_gap_meV": 0.058, "london_penetration_depth_nm": 61, "coherence_length_nm": 710, "sommerfeld_coefficient_with_phonon_enhancement_mJ_per_K2_per_mol_of_formula_units": 29, "states_of_both_spins_at_fermi_level_per_eV_per_atom": 1.07, "plasma_energy_eV": 3.8, "root_mean_square_fermi_speed_1e6_m_per_s": 0.28, "coupling_weighted_logarithmic_mean_phonon_energy_meV": 16, "coupling_weighted_root_mean_square_phonon_energy_meV": 18, "lambda_times_mean_square_phonon_energy_meV2": 140, "phonon_energy_below_which_half_of_lambda_lies_meV": 17, "highest_phonon_energy_meV": 30}, "structure": {"cell": {"a": 7.85}, "sites": [["Rh", "24d", 0, 0.25, 0.25], ["Sn", "4a", 0, 0, 0], ["Sb", "4b", 0.5, 0.5, 0.5]], "relaxed_in": "r²SCAN", "starting_structure": "a calculated one, made by putting other elements into a structure from the Materials Project or the Crystallography Open Database and relaxing it with the learned potential PET-OMat"}, "ground_state": {"method": "r²SCAN", "program": "dft", "energy_above_hull_meV_per_atom": 33, "magnetic_order": "none"}, "notes_on_the_results": {"notes": ["The values aren't for the structure given, but for the one to which it relaxes again in PBEsol without spin–orbit coupling, where its volume is 1.5% smaller.", "The density of states is averaged over much less than 0.1 eV, and a mean over that range differs from it.", "The anisotropic transition temperature is from equations that let the gap vary over the Fermi surface, and follow the density of states away from the Fermi level. At a quarter of that temperature, the middle 90% of the states at the Fermi level have gaps of 0.055 to 0.097 meV, a spread of 53% of their mean. With a transition under 1 K, that spread is unsure, and isn't among the values.", "With an eighth of the points on the mesh for the Fermi surface, λ comes out within 1%, and the transition within 0.1 K. The full mesh's density of states is within 3% of the converged one. The phonons' own mesh wasn't refined."]}, "run_times": {"this_property": ["PBEsol single point, 2 runs (8 atoms): 4 s (4×4×4 k-mesh) and 6 s (9×9×9 k-mesh) on 4 vCPUs (Intel Xeon).", "PBEsol relaxation (8 atoms, 7×7×7 k-mesh, 5 steps): 8 s on 4 vCPUs (Intel Xeon).", "PBEsol+SOC DFPT electron–phonon coupling with its ground state, Boltzmann resistivity and Eliashberg equations (8 atoms, 6×6×6 k-mesh, 2×2×2 q-mesh, 16×16×16 fine k- and q-mesh): 13 min on 60 vCPUs (Intel Xeon).", "Together these used 13 vCPU-hours."]}}